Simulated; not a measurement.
{"formula": "Sr3In4Al2", "space_group": "C2/m", "property": "plasma frequency and Fermi velocity", "method": {"name": "r²SCAN", "program": "The DFT code and BoltzTraP2 26.3.1", "known_error": "In our tests on 28 metals, its plasma frequencies missed the measured ones by 13% in the median and were mostly too high, most of all in the magnets Fe and FeSn, at 1.7 and 2.6 times the measured."}, "notes": ["BoltzTraP2 interpolated the bands from 1675 irreducible k-points. The sums over the Fermi surface are at 300 K, without spin–orbit coupling. The plasma frequency is Drude's, unscreened. All electrons are taken to have one mean free path λ, which isn't calculated. Correlations that make electrons heavier are left out."], "values": {"plasma_frequency_eV": 2.57, "rms_fermi_velocity_1e5_m_per_s": 4.74, "resistivity_times_mean_free_path_1e-16_ohm_m2": 37.3, "lowest_plasma_frequency_eV": 1.93, "highest_plasma_frequency_eV": 3.28, "resistivity_times_mean_free_path_along_best_axis_1e-16_ohm_m2": 23.2, "resistivity_times_mean_free_path_along_worst_axis_1e-16_ohm_m2": 62.1}, "structure": {"cell": {"a": 11.857, "b": 4.881, "c": 9.475, "beta": 106.84}, "sites": [["Sr", "2a", 0, 0, 0], ["Sr", "4i", 0.3651, 0, 0.317], ["In", "4i", 0.1007, 0, 0.4265], ["In", "4i", 0.2817, 0, 0.9395], ["Al", "4i", 0.3337, 0, 0.6736]], "relaxed_in": "r²SCAN", "starting_structure": "a calculated one from the Alexandria database"}, "ground_state": {"method": "r²SCAN", "program": "dft", "energy_above_hull_meV_per_atom": 43, "magnetic_order": "none"}, "notes_on_the_results": {"notes": ["The plasma frequency is 3.28 eV along b, 2.31 at 6° from [10−1] and 1.93 at 7° from [101], with a root mean square of 2.57. On their own k-mesh, these sums have 0.33 states per eV and atom at the Fermi level.", "The resistivity times λ is 23.2 × 10⁻¹⁶ Ω m² along b, 47.0 at 3° from [10−1] and 62.1 at 16° from [101], with a harmonic mean of 37.3.", "The remaining notes are on the crystal's structure and ground state.", "Another structure of this formula, one from the Materials Project in space group Cm, lies 23 meV per atom below the crystal."]}, "run_times": {"this_property": ["r²SCAN single point with band energies, 7 runs (9 atoms, 192 k-points): from 9 s (bands at 82 k-points) to 31 s (bands at 1,675 k-points) on 16 vCPUs (AMD EPYC), summing to 1.8 min.", "BoltzTraP2, band interpolation and Boltzmann transport, 4 runs (9 atoms, 5 bands): from 3 s (82 irreducible k-points) to 17 s (1,675 irreducible k-points) on 4 vCPUs (AMD EPYC), summing to 29 s.", "Together these used 31 vCPU-minutes."]}}